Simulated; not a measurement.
{"material": "Tl(0001) on HfSiO₄(101) (zircon structure)", "family": "metal films on oxides and halides", "design": {"metal": "Tl(0001)", "substrate": "HfSiO4(101)"}, "interface": "Tl(0001) on HfSiO₄(101) (zircon structure)", "metal_structure": "hcp", "model": "A clean film on a clean face, at 0 K. It is strained to a common cell with at least six of its atoms to a layer, and never to a smaller one or a multiple of that, even where the two lattices match, so it usually meets the face at many different sites. The work of adhesion is the work to part them, or twice the metal's surface energy if that is less. The contact angle follows from it by the Young–Dupré equation.", "method": "r²SCAN+rVV10 with PAW at 450 eV, in the DFT code. The learned potential PET-MAD searched for the face's reconstruction and the film's placing, and DFT relaxed the lowest that it found, with the ceramic's lower half held and the film's outer layers rigid. There is no dipole correction. Each material's crystal and surface energy, and an insulator's band edges, were calculated once beforehand, and aren't among this design's timed runs.", "check_against_measurements": {"summary": "The work of adhesion was compared with published wetting, mostly read at second hand (Harding 1970, Ogino 1973, Li 1992, Gladkikh 2015, and others). Nearly all is of liquid drops, whose works were divided by 0.78, the median ratio of the liquids' measured tensions to the calculated surface energies. On 46 pairs, changes were 0.73 J/m² off, against 0.84 for predicting none, but changes of substrate alone were no better than predicting none, and Fe, Co and Ni on silica came out about 1 J/m² too low. So the least change is supported only for a change of metal. A single contact angle, fitted to all pairs, does better, at 0.60. Pairs that reacted in the laboratory were left out, though some are allowed here, such as Ti on MgO. The angle was not scored, and the height and the barrier are unchecked. Three pairs that were found later, on Y₂O₃ and BaTiO₃, were missed by 0.4 to 0.6 J/m², and leave those figures nearly as they are. Only 16 of the listed crystals were compared, so the rest are unchecked, as are films of Sb, Bi and compounds.", "properties": {"work of adhesion": {"bar": "missed, with an error in a change of 0.73 J/m² where at most 0.45 was allowed, and 73% of signs right where 80% were needed", "least_change_taken_as_resolved": "0.8 J/m²"}}, "failed": {"a work of adhesion's change between two substrates": "an error in a change of 0.68 J/m², against a bar of 0.45 and 0.60 for predicting no change"}}, "work_of_adhesion_J_per_m2": 0.73, "work_to_part_J_per_m2": 0.73, "work_to_part_before_sides_relax_J_per_m2": 0.94, "work_to_part_by_PET_MAD_J_per_m2": 0.56, "given_back_as_sides_relax_J_per_m2": {"film": 0.11, "ceramic": 0.1}, "contact_angle_degrees": 56, "metal_surface_energy_J_per_m2": 0.47, "ceramic_surface_energy_mean_of_both_faces_J_per_m2": 2.01, "first_layer_above_highest_ceramic_atom_angstrom": 2.63, "first_layer_to_nearest_ceramic_atom": {"Tl–Hf": {"least_angstrom": 3.15, "mean_angstrom": 3.51, "film_atoms": 11, "film_atoms_near_the_least": 4, "near_means_within_angstrom": 0.35}, "Tl–O": {"least_angstrom": 2.64, "mean_angstrom": 3.11, "film_atoms": 11, "film_atoms_near_the_least": 4, "near_means_within_angstrom": 0.35}, "Tl–Si": {"least_angstrom": 3.43, "mean_angstrom": 4.01, "film_atoms": 11, "film_atoms_near_the_least": 4, "near_means_within_angstrom": 0.35}}, "in_the_top_angstrom_of_a_cell_of_the_bare_face": "4 O, 1 Hf and 1 Si", "area_angstrom2": 116.5, "film_principal_strains": [0.0527, -0.0457], "angle_as_laid_between_film_shortest_in_plane_bond_and_face_shortest_repeat_degrees": 8.1, "k_mesh": [3, 2, 1], "electron_barrier_with_HSE06_edges_eV": 3.25, "ceramic_HSE06_gap_on_its_mesh_eV": 7.3, "barrier_range_over_the_middle_atoms_eV": 0.81, "barrier_definition": "The bulk's HSE06 conduction edge, lined up on the electrostatic potential at the slab's middle atoms, less the slab's r²SCAN+rVV10 Fermi level. The range is the span of those atoms' line-ups. That span is between single sites of a thin, relaxed slab, and isn't the mean's error. In 173 test designs the innermost atoms alone moved the mean by at most about 0.25 eV.", "bulk_HSE06_and_r2SCAN_edges_seconds_on_16_CPUs": 36, "structure_relaxed_by_PET_MAD": {"cell_angstrom": [[-7.13, 5.278, 0.0], [-7.814, -10.556, 0.0], [0.0, 0.0, 29.389]], "elements": ["Hf", "Hf", "Hf", "Hf", "O", "O", "O", "O", "O", "O", "O", "O", "O", "O", "O", "O", "O", "O", "O", "O", "Si", "Si", "Si", "Si", "Si", "Si", "Si", "Si", "O", "O", "O", "O", "O", "O", "O", "O", "O", "O", "O", "O", "O", "O", "O", "O", "Hf", "Hf", "Hf", "Hf", "Hf", "Hf", "Hf", "Hf", "O", "O", "O", "O", "O", "O", "O", "O", "O", "O", "O", "O", "O", "O", "O", "O", "Si", "Si", "Si", "Si", "Si", "Si", "Si", "Si", "O", "O", "O", "O", "O", "O", "O", "O", "O", "O", "O", "O", "O", "O", "O", "O", "Hf", "Hf", "Hf", "Hf", "Tl", "Tl", "Tl", "Tl", "Tl", "Tl", "Tl", "Tl", "Tl", "Tl", "Tl", "Tl", "Tl", "Tl", "Tl", "Tl", "Tl", "Tl", "Tl", "Tl", "Tl", "Tl", "Tl", "Tl", "Tl", "Tl", "Tl", "Tl", "Tl", "Tl", "Tl", "Tl", "Tl", "Tl", "Tl", "Tl", "Tl", "Tl", "Tl", "Tl", "Tl", "Tl", "Tl", "Tl"], "positions_angstrom": [[-8.638, -3.817, 5.626], [-3.12, -3.817, 5.626], [-4.731, 1.461, 5.626], [-7.027, -9.095, 5.626], [-7.653, -2.081, 5.501], [-2.135, -2.081, 5.501], [-11.56, -7.359, 5.501], [-6.042, -7.359, 5.501], [-6.104, 0.012, 5.5], [-0.586, 0.012, 5.5], [-10.011, -5.266, 5.5], [-4.492, -5.266, 5.5], [-4.743, -2.616, 5.895], [-6.354, 2.662, 5.895], [-8.65, -7.894, 5.895], [-10.261, -2.616, 5.895], [-7.083, -4.969, 6.289], [-8.694, 0.309, 6.289], [-3.176, 0.309, 6.289], [-12.601, -4.969, 6.289], [-7.352, -0.684, 6.246], [-1.834, -0.684, 6.246], [-11.259, -5.962, 6.246], [-5.741, -5.962, 6.246], [-10.205, -2.658, 7.476], [-4.687, -2.658, 7.476], [-6.298, 2.62, 7.476], [-8.594, -7.935, 7.476], [-8.87, -3.647, 7.64], [-3.351, -3.647, 7.64], [-4.963, 1.631, 7.64], [-7.258, -8.925, 7.64], [-7.235, -0.771, 7.919], [-1.716, -0.771, 7.919], [-11.142, -6.049, 7.919], [-5.623, -6.049, 7.919], [-5.956, -3.239, 8.279], [-7.567, 2.039, 8.279], [-9.863, -8.517, 8.279], [-11.474, -3.239, 8.279], [-10.02, -1.275, 8.279], [-4.501, -1.275, 8.279], [-6.113, 4.003, 8.279], [-8.408, -6.553, 8.279], [-7.362, -4.763, 8.593], [-8.973, 0.515, 8.593], [-3.455, 0.515, 8.593], [-12.88, -4.763, 8.593], [-6.282, -1.477, 9.628], [-7.9, 3.802, 9.626], [-10.194, -6.742, 9.628], [-11.807, -1.48, 9.638], [-9.119, -4.981, 10.03], [-10.725, 0.287, 10.022], [-5.209, 0.292, 10.032], [-14.647, -4.99, 10.018], [-7.66, -3.011, 10.028], [-9.276, 2.259, 10.024], [-3.759, 2.269, 10.027], [-13.195, -3.019, 10.023], [-7.959, -0.207, 10.353], [-2.47, -0.228, 10.331], [-11.883, -5.477, 10.344], [-6.384, -5.504, 10.34], [-4.782, -2.616, 10.67], [-6.391, 2.684, 10.673], [-8.699, -7.875, 10.661], [-10.29, -2.587, 10.661], [-8.964, -3.57, 10.807], [-3.446, -3.583, 10.796], [-5.061, 1.706, 10.8], [-7.371, -8.856, 10.79], [-7.858, -0.281, 12.004], [-2.387, -0.303, 11.983], [-11.796, -5.542, 11.998], [-6.282, -5.602, 11.99], [-6.552, -1.271, 12.072], [-8.195, 3.993, 12.031], [-10.483, -6.53, 12.055], [-12.079, -1.29, 12.003], [-8.907, -3.602, 12.407], [-3.375, -3.636, 12.402], [-4.996, 1.67, 12.405], [-7.325, -8.925, 12.391], [-9.146, -0.902, 12.752], [-3.659, -0.968, 12.723], [-13.083, -6.185, 12.723], [-7.545, -6.267, 12.749], [-6.027, -4.212, 12.763], [-7.6, 1.118, 12.784], [-2.155, 1.098, 12.735], [-11.552, -4.147, 12.773], [-5.062, -2.466, 12.736], [-6.635, 2.919, 12.734], [-8.984, -7.7, 12.723], [-10.526, -2.395, 12.732], [-16.306, -6.307, 15.571], [-20.204, -1.794, 15.774], [-16.8, -2.849, 15.802], [-19.893, -7.9, 15.926], [-17.212, -9.478, 14.637], [-19.473, -4.778, 14.646], [-22.148, -10.68, 15.25], [-19.231, -12.038, 15.742], [-23.083, -7.369, 15.535], [-21.453, -14.472, 14.788], [-25.389, -10.127, 15.475], [-18.338, -4.303, 18.273], [-14.919, -5.178, 18.358], [-18.695, -0.973, 18.449], [-21.154, -6.531, 18.451], [-17.768, -7.583, 18.362], [-21.725, -3.316, 18.264], [-23.796, -9.072, 18.411], [-20.483, -10.039, 18.329], [-24.405, -5.674, 18.317], [-23.161, -12.386, 18.396], [-19.983, -13.515, 18.4], [-16.779, -5.932, 21.13], [-20.606, -1.614, 21.13], [-17.303, -2.574, 21.13], [-19.558, -8.331, 21.13], [-16.255, -9.291, 21.13], [-20.082, -4.973, 21.13], [-22.337, -10.73, 21.13], [-19.034, -11.69, 21.13], [-22.861, -7.372, 21.13], [-21.813, -14.089, 21.13], [-25.64, -9.771, 21.13], [-18.054, -4.493, 23.889], [-14.751, -5.452, 23.889], [-18.578, -1.134, 23.889], [-20.834, -6.892, 23.889], [-17.531, -7.852, 23.889], [-21.357, -3.533, 23.889], [-23.613, -9.291, 23.889], [-20.31, -10.251, 23.889], [-24.137, -5.932, 23.889], [-23.089, -12.65, 23.889], [-19.786, -13.609, 23.889]]}, "structure_relaxed_by_DFT": {"cell_angstrom": [[-7.13, 5.278, 0.0], [-7.814, -10.556, 0.0], [0.0, 0.0, 29.389]], "elements": ["Hf", "Hf", "Hf", "Hf", "O", "O", "O", "O", "O", "O", "O", "O", "O", "O", "O", "O", "O", "O", "O", "O", "Si", "Si", "Si", "Si", "Si", "Si", "Si", "Si", "O", "O", "O", "O", "O", "O", "O", "O", "O", "O", "O", "O", "O", "O", "O", "O", "Hf", "Hf", "Hf", "Hf", "Hf", "Hf", "Hf", "Hf", "O", "O", "O", "O", "O", "O", "O", "O", "O", "O", "O", "O", "O", "O", "O", "O", "Si", "Si", "Si", "Si", "Si", "Si", "Si", "Si", "O", "O", "O", "O", "O", "O", "O", "O", "O", "O", "O", "O", "O", "O", "O", "O", "Hf", "Hf", "Hf", "Hf", "Tl", "Tl", "Tl", "Tl", "Tl", "Tl", "Tl", "Tl", "Tl", "Tl", "Tl", "Tl", "Tl", "Tl", "Tl", "Tl", "Tl", "Tl", "Tl", "Tl", "Tl", "Tl", "Tl", "Tl", "Tl", "Tl", "Tl", "Tl", "Tl", "Tl", "Tl", "Tl", "Tl", "Tl", "Tl", "Tl", "Tl", "Tl", "Tl", "Tl", "Tl", "Tl", "Tl", "Tl"], "positions_angstrom": [[-8.638, -3.817, 5.626], [-3.12, -3.817, 5.626], [-4.731, 1.461, 5.626], [-7.027, -9.095, 5.626], [-7.653, -2.081, 5.501], [-2.135, -2.081, 5.501], [-11.56, -7.359, 5.501], [-6.042, -7.359, 5.501], [-6.104, 0.012, 5.5], [-0.586, 0.012, 5.5], [-10.011, -5.266, 5.5], [-4.492, -5.266, 5.5], [-4.743, -2.616, 5.895], [-6.354, 2.662, 5.895], [-8.65, -7.894, 5.895], [-10.261, -2.616, 5.895], [-7.083, -4.969, 6.289], [-8.694, 0.309, 6.289], [-3.176, 0.309, 6.289], [-12.601, -4.969, 6.289], [-7.352, -0.684, 6.246], [-1.834, -0.684, 6.246], [-11.259, -5.962, 6.246], [-5.741, -5.962, 6.246], [-10.205, -2.658, 7.476], [-4.687, -2.658, 7.476], [-6.298, 2.62, 7.476], [-8.594, -7.935, 7.476], [-8.87, -3.647, 7.64], [-3.351, -3.647, 7.64], [-4.963, 1.631, 7.64], [-7.258, -8.925, 7.64], [-7.235, -0.771, 7.919], [-1.716, -0.771, 7.919], [-11.142, -6.049, 7.919], [-5.623, -6.049, 7.919], [-5.956, -3.239, 8.279], [-7.567, 2.039, 8.279], [-9.863, -8.517, 8.279], [-11.474, -3.239, 8.279], [-10.02, -1.275, 8.279], [-4.501, -1.275, 8.279], [-6.113, 4.003, 8.279], [-8.408, -6.553, 8.279], [-7.362, -4.763, 8.593], [-8.973, 0.515, 8.593], [-3.455, 0.515, 8.593], [-12.88, -4.763, 8.593], [-6.274, -1.484, 9.655], [-7.893, 3.797, 9.654], [-10.188, -6.75, 9.654], [-11.797, -1.485, 9.662], [-9.118, -4.976, 10.01], [-10.726, 0.293, 10.005], [-5.214, 0.3, 10.012], [-14.647, -4.98, 9.996], [-7.665, -3.017, 10.008], [-9.28, 2.255, 10.008], [-3.766, 2.266, 10.003], [-13.198, -3.02, 10.003], [-7.975, -0.213, 10.329], [-2.479, -0.222, 10.316], [-11.892, -5.477, 10.324], [-6.384, -5.498, 10.324], [-4.779, -2.614, 10.657], [-6.388, 2.692, 10.657], [-8.696, -7.873, 10.645], [-10.288, -2.588, 10.652], [-8.966, -3.57, 10.802], [-3.449, -3.582, 10.796], [-5.065, 1.712, 10.794], [-7.373, -8.852, 10.784], [-7.86, -0.298, 11.982], [-2.378, -0.305, 11.973], [-11.791, -5.553, 11.982], [-6.27, -5.6, 11.978], [-6.546, -1.289, 12.002], [-8.176, 3.995, 11.974], [-10.47, -6.541, 11.994], [-12.067, -1.295, 11.961], [-8.906, -3.606, 12.4], [-3.379, -3.638, 12.397], [-4.994, 1.676, 12.393], [-7.323, -8.919, 12.381], [-9.141, -0.922, 12.731], [-3.645, -0.979, 12.702], [-13.075, -6.2, 12.698], [-7.539, -6.267, 12.717], [-6.015, -4.204, 12.735], [-7.586, 1.111, 12.724], [-2.137, 1.103, 12.704], [-11.54, -4.15, 12.731], [-5.043, -2.458, 12.748], [-6.628, 2.906, 12.745], [-8.97, -7.706, 12.733], [-10.52, -2.404, 12.75], [-16.407, -6.178, 15.487], [-20.256, -1.752, 15.688], [-16.892, -2.852, 15.764], [-19.875, -8.007, 15.883], [-17.101, -9.41, 14.744], [-19.57, -4.799, 14.76], [-22.202, -10.617, 15.249], [-19.253, -11.846, 15.692], [-23.092, -7.376, 15.52], [-21.437, -14.375, 14.894], [-25.427, -10.074, 15.49], [-18.33, -4.367, 18.148], [-14.858, -5.173, 18.191], [-18.639, -1.021, 18.328], [-21.077, -6.513, 18.287], [-17.651, -7.638, 18.219], [-21.635, -3.302, 18.164], [-23.72, -9.088, 18.303], [-20.432, -10.067, 18.25], [-24.318, -5.658, 18.217], [-23.114, -12.398, 18.247], [-19.912, -13.568, 18.273], [-16.795, -5.916, 20.891], [-20.622, -1.598, 20.891], [-17.318, -2.557, 20.891], [-19.574, -8.315, 20.891], [-16.271, -9.275, 20.891], [-20.098, -4.956, 20.891], [-22.353, -10.714, 20.891], [-19.05, -11.674, 20.891], [-22.877, -7.355, 20.891], [-21.829, -14.073, 20.891], [-25.656, -9.754, 20.891], [-18.07, -4.476, 23.649], [-14.767, -5.436, 23.649], [-18.594, -1.118, 23.649], [-20.85, -6.876, 23.649], [-17.546, -7.835, 23.649], [-21.373, -3.517, 23.649], [-23.629, -9.275, 23.649], [-20.326, -10.234, 23.649], [-24.153, -5.916, 23.649], [-23.105, -12.633, 23.649], [-19.802, -13.593, 23.649]]}, "run_times": ["search of a film's placings with PET-MAD (140 atoms): 102 s on 16 vCPUs (AMD EPYC).", "r²SCAN+rVV10 relaxation of a slab, 5 runs (44 to 140 atoms): 93 to 343 s each on 16 vCPUs (AMD EPYC, Intel Xeon).", "r²SCAN+rVV10 levels of a slab (140 atoms): 81 s on 16 vCPUs (AMD EPYC)."]}